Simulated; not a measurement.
{"formula": "Ca3Hf3TaN8", "space_group": "R-3m", "property": "electric field gradients and quadrupole couplings", "method": {"name": "r²SCAN", "program": "dft", "known_error": "In our tests on 74 crystals, none a known magnet or with a U, 83 quadrupole couplings lay typically 10% from the measured ones, but small ones can be far off, and in four salts with nearly degenerate d orbitals Fe's Mössbauer splittings were mostly 1.6 to 3 times too large."}, "notes": ["The gradients are for atoms at rest. Vzz is the tensor's principal value of largest size. A coupling is the size of eQVzz/h, for the isotope's tabulated quadrupole moment Q (Stone, IAEA, INDC(NDS)-0833, 2021). A site's number counts its element's sites in the structure's order.", "Spin–orbit coupling is left out, which can move the gradients at and beside Hf and Ta. In our tests it moved some heavy elements' by next to nothing, and Bi's in Bi₂Se₃ by over half.", "The gradients are those of the magnetic state, whose order, uneven filling of the orbitals or slight distortion can give a site a gradient or an asymmetry that the structure's symmetry forbids. Where it makes a site's atoms differ, the largest is given. An NQR line leaves out the hyperfine field of that order, which would split it."], "caution": "Some of these results are doubtful; see the notes after them.", "structure": {"cell": {"a": 6.459, "c": 16.851}, "sites": [["Ca", "9d", 0.5, 0, 0.5], ["Hf", "9e", 0.5, 0, 0], ["Ta", "3a", 0, 0, 0], ["N", "6c", 0, 0, 0.2624], ["N", "18h", 0.1591, 0.8409, 0.0667]], "relaxed_in": "r²SCAN", "starting_structure": "a calculated one from the Alexandria database"}, "values": {"sites": {"Ca": {"Vzz_1e21_V_per_m2": -3.0, "asymmetry": 0.05, "isotope": "43Ca", "quadrupole_coupling_size_MHz": 2.96, "highest_NQR_line_MHz": 0.634}, "Hf": {"Vzz_1e21_V_per_m2": 10.2, "asymmetry": 0.17, "isotope": "177Hf", "quadrupole_coupling_size_MHz": 830, "highest_NQR_line_MHz": 177}, "Ta": {"Vzz_1e21_V_per_m2": 15.6, "asymmetry": 0.0, "isotope": "181Ta", "quadrupole_coupling_size_MHz": 1197, "highest_NQR_line_MHz": 257}, "N1": {"Vzz_1e21_V_per_m2": 0.31, "asymmetry": 0.0, "Vzz_axis": "along c", "isotope": "14N", "quadrupole_coupling_size_MHz": 0.152, "highest_NQR_line_MHz": 0.114}, "N2": {"Vzz_1e21_V_per_m2": 1.27, "asymmetry": 0.37, "Vzz_axis": "at 22° to its shortest bond (to Ta)", "isotope": "14N", "quadrupole_coupling_size_MHz": 0.63, "highest_NQR_line_MHz": 0.531}}}, "ground_state": {"method": "r²SCAN", "program": "dft", "energy_above_hull_meV_per_atom": 111, "magnetic_order": "ferromagnetic", "kind_of_order_is_decided_in_this_method": false}, "notes_on_the_results": {"notes": ["By Löwdin's projections, N1's p orbital along the axis of Vzz holds 1.43 electrons, and the two across it 1.44 each on average; N2's p orbital along the axis of Vzz holds 1.37 electrons, and the two across it 1.43 each on average. These counts move charge from anions to cations, so they compare only between sites with like neighbours, and to about 0.03 electron. In our tests an imbalance of under 0.2 electron followed the gradient poorly.", "At Ca, Hf and Ta, a coarser mesh of k-points may change the gradient by up to a quarter, or by 0.04 × 10²¹ V/m² where it is small.", "The remaining notes are on the crystal's structure and ground state.", "The magnetic order is undecided, since no order with opposed spins was tried. DFT often gives a metal weak moments that the real one lacks, so this one's may not be real.", "The ground state's Fermi level lies about 0.5 eV below a gap of about 0.9 eV, with 1 hole between them for every 15 atoms."]}, "run_times": {"this_property": ["r²SCAN single point with electric field gradients, 2 runs (15 atoms, spin-polarised): 42 s (448 k-points) and 84 s (1,024 k-points) on 16 vCPUs (Intel Xeon).", "r²SCAN single point (15 atoms, 448 k-points, spin-polarised): 51 s on 16 vCPUs (Intel Xeon).", "Together these used 47 vCPU-minutes."]}}